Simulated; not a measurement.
{"formula": "Sc3Zr2Al3", "space_group": "Immm", "property": "orbital make-up of the electronic states", "method": {"name": "r²SCAN, with Löwdin's projections of the states", "program": "our DFT code", "known_error": "In our tests on 61 crystals, our DFT code and VASP agreed within 0.05 eV on a centre and 1 point on a share nine times in ten, but another choice of orbitals often changes a share by 10 to 60% of itself, and typically moves a centre by 0.1 eV, or by 0.3 for an early metal's d and 0.7 for a metal's p."}, "notes": ["Our DFT code projects the states on free atoms' orbitals, made orthogonal by Löwdin's method, and our own script averages over energy, so counts and shares are approximate.", "A shell's centre is the mean energy of the middle 80% of its filled states, over all its element's atoms, and its marks are the means around their 10% and 90% points. Its count includes its share of the bonds, so a formally empty shell has one too.", "Energies are from the Fermi level, and states are counted down to −17 eV. A shell may have gaps between its marks, so its centre is a mean and needn't be a level. Weight in a distant band can pull a mark far out, and the centre too.", "Densities of states are of both spins, and are converged to about 5%, except beside narrow peaks and in dips. Those at the Fermi level are averaged over about 0.1 eV, so beside a steep edge they take in its tail.", "The rest of the states lies in shells that aren't named, such as most elements' outer s, or in no orbital, as between the atoms. Most metals' empty p shells aren't projected on, so their neighbours' counts and shares take in part of that weight.", "The d shell of Sc is wide enough to take in part of the neighbours' states, so its weight in the filled states and at the Fermi level can be too high."], "values": {"filled_shells": {"Sc 3d": {"electrons_per_atom": 1.9, "centre_eV": -1.48, "lower_mark_eV": -4.1, "upper_mark_eV": -0.3}, "Zr 4d": {"electrons_per_atom": 3.2, "centre_eV": -1.34, "lower_mark_eV": -3.3, "upper_mark_eV": -0.3}, "Al 3p": {"electrons_per_atom": 2.5, "centre_eV": -2.22, "lower_mark_eV": -5.0, "upper_mark_eV": -0.6}}, "states_at_the_fermi_level_per_eV_per_atom": 0.77, "mean_states_per_eV_per_atom_in_ranges_from_the_fermi_level": {"−1.5 to 0 eV": 0.86, "−0.3 to 0 eV": 0.78, "0 to 0.3 eV": 0.71, "0 to 1.5 eV": 0.82}, "shares_at_the_fermi_level_percent": {"Sc 3d": 40, "Zr 4d": 34, "Al 3p": 18, "the rest": 9}, "states_at_the_fermi_level_per_eV_per_atom_of_its_element": {"Sc 3d": 0.81, "Zr 4d": 1.04, "Al 3p": 0.36}}, "structure": {"cell": {"a": 4.147, "b": 4.36, "c": 18.068}, "sites": [["Sc", "2a", 0, 0, 0], ["Sc", "4j", 0.5, 0, 0.3808], ["Zr", "4i", 0, 0, 0.2415], ["Al", "2c", 0.5, 0.5, 0], ["Al", "4j", 0.5, 0, 0.1245]], "relaxed_in": "r²SCAN", "starting_structure": "a calculated one from the Alexandria database"}, "ground_state": {"method": "r²SCAN", "program": "our DFT code", "energy_above_hull_meV_per_atom": 62, "magnetic_order": "none"}, "notes_on_the_results": {"notes": ["Within 1.5 eV of the Fermi level the density of states, per eV and atom and averaged over about 0.1 eV, is highest (1.06) at −1.10 eV. Within 1.5 eV of the Fermi level it is lowest (0.63) at +0.35 eV."]}, "run_times": {"this_property": ["Our DFT code, r²SCAN single point with density of states (8 atoms, 9×9×9 k-mesh, 16×16×16 k-mesh for the density of states): 31 s on 16 vCPUs (AMD EPYC)."]}}